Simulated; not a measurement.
{"formula": "CuAlCr4S8", "space_group": "F-43m", "property": "magnetic ordering temperature, exchange couplings and magnons", "method": {"name": "r²SCAN fit to collinear orders' energies, with a classical Monte Carlo", "program": "The DFT code and UppASD 6.0.2", "known_error": "On insulators in our tests, it came within a quarter of the measured ordering temperature for 8 of 17, and was mostly too high."}, "notes": ["The couplings are from the energies of collinear orders, with the relaxed crystal held. 11 runs were made, in cells of up to 28 atoms. The k-meshes have 25 to 64 points.", "The Curie–Weiss temperature is much rougher than an ordering temperature, and can have the wrong sign where couplings compete.", "A coupling's neighbours are the number of such pairs that an atom of its first site has, on average.", "With the same couplings, quantum spins S would have mean-field and Curie–Weiss temperatures (S + 1)/S times as large as these classical ones.", "For Cr, Mn, Fe and Ni, r²SCAN's couplings are about 1.2 to 2.2 times too strong (judging by Alaei et al., arXiv:2504.15764). Classical spins order too low, which partly hides that in the temperature.", "The remaining notes are on the crystal's structure and ground state.", "r²SCAN can choose the wrong magnetic order, or give one to a crystal that really has none."], "caution": "Some of these results are doubtful; see the notes after them.", "structure": {"cell": {"a": 9.936}, "sites": [["Cu", "4a", 0, 0, 0], ["Al", "4c", 0.25, 0.25, 0.25], ["Cr", "16e", 0.6281, 0.6281, 0.6281], ["S", "16e", 0.3819, 0.3819, 0.3819], ["S", "16e", 0.8667, 0.8667, 0.8667]], "relaxed_in": "r²SCAN", "starting_structure": "a calculated one from the Materials Project"}, "values": {"neel_temperature_K": null, "mean_field_temperature_K": 118, "curie_weiss_temperature_K": 85, "model_keeps_the_order": true, "magnon_bandwidth_meV": 30, "fastest_magnon_speed_km_per_s": 2.0, "mean_spins_with_what_they_induce_μB": {"Cr": 3.0}, "chief_couplings": [{"pair": "Cr–Cr", "distance_Å": 3.43, "neighbours": 3, "spins": "parallel", "J_meV": 9.4}, {"pair": "Cr–Cr", "distance_Å": 3.6, "neighbours": 3, "spins": "67% opposed", "J_meV": 1.4}, {"pair": "Cr–Cr", "distance_Å": 7.03, "neighbours": 6, "spins": "67% opposed", "J_meV": -1.2}, {"pair": "Cr–Cr", "distance_Å": 7.03, "neighbours": 6, "spins": "67% opposed", "J_meV": -0.6}]}, "ground_state": {"method": "r²SCAN", "program": "dft", "energy_above_hull_meV_per_atom": 0, "magnetic_order": "antiferromagnetic"}, "notes_on_the_results": {"notes": ["They are fitted to E = −Σ J e·e over pairs of unit vectors, so a positive J favours parallel spins. There are 5 couplings, out to 7.0 Å, which take in those of longer bonds. Of the couplings, 1 is too small to tell from none, and taken as none. The fit misses the energies by 0.74 meV per spin, where those energies span 26 meV per spin. So large a misfit could hide weak couplings that matter, so the results are rough.", "All of one atom's couplings add up to: Cr +30.5 meV. In such a sum each counts as positive where it favours this order. In the model, parallel spins lie 4.3 meV per spin above this order, with the structure held.", "In the model this order is stable against every small turn, so no spiral, canting or other order lies lower.", "In a classical Monte Carlo (UppASD) it orders at 11 K, against 118 K in mean field. In two directions or three the order has next to no stiffness against a slow twist, since its couplings are weak there, or cancel. The Monte Carlo's figure then rests on what little holds the order together, and on the shape of the sample that was simulated, so it isn't given as a value. Whether and where the real crystal orders would also depend on quantum fluctuations and on the anisotropy, which is left out.", "The magnons are from linear spin-wave theory without anisotropy. The long waves' speed in the slowest direction couldn't be settled.", "The remaining notes are on the crystal's structure and ground state.", "Without a U, the gap in r²SCAN of a compound with moments on an open d shell can be several times too narrow."]}, "run_times": {"this_property": ["r²SCAN single point, 8 runs (spin-polarised): from 17 s (14 atoms, 4×4×4 k-mesh) to 52 s (28 atoms, 36 k-points) on 4 vCPUs (AMD EPYC), summing to 4.5 min.", "r²SCAN single point, 3 runs (28 atoms, spin-polarised): from 17 s to 22 s (both of those: 25 k-points) on 16 vCPUs (AMD EPYC), summing to 60 s.", "UppASD, classical Heisenberg Monte Carlo temperature scan with the model's ground state and spin waves (8 spins and 72 couplings per cell, supercells of some thousands of spins): 49 s on 16 vCPUs (AMD EPYC).", "Together these used 47 vCPU-minutes."]}}